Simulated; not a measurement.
{"formula": "Sr2InTaO6", "space_group": "P2_1/c", "property": "point defect", "of": {"defect": "Pr on Sr's site"}, "method": {"name": "HSE06 supercell at one k-point, with the atoms held where r²SCAN left them after a search in PBEsol, and corrected for its size, with the 4f electrons of Pr held in the core, as many as Pr³⁺ has", "program": "VASP 6.6.1, with our DFT code for the band gap and the permittivities, and pydefect 0.10.1 for the correction", "known_error": "This sort of defect wasn't checked systematically, but donors' levels deeper than 0.1 eV were 0.3 eV from measured ones on average, and anion vacancies' 0.5 eV; any level at which the 4f shell of Pr gains or loses an electron is missing, and so is any charge that needs one."}, "notes": ["Charges from +1 to −1 were calculated, in a supercell of 80 atoms whose images lie 11.5 Å apart. There, at one mean-value k-point, away from Γ, VASP relaxed eleven defect structures with PBEsol, and then, with r²SCAN, the best at each charge that the defect held. A relaxation stops, often at its first step in the second functional, once it is predicted to gain under 4 meV more in the first or 8 meV in the second, and that gain is counted. One that runs out of steps may have up to 50 meV left. The size correction (after Kumagai and Oba) uses a static permittivity of 20 to 23 by axis.", "The 4f electrons of Pr are held in the core, so any band edge, level or trapping that they would bring is left out.", "This Pr has its usual valence at a charge of +1, so at −1 the last electrons may be trapped on the host's atoms beside it. Only the nearest neighbours are listed, so longer bonds may be left out.", "In such a compound of Ta, HSE06's gap may be too wide as well as too narrow, and the levels' depths err with it.", "The remaining notes are on the crystal's structure and ground state.", "In a wide-gap oxide of Ti, V, Nb, Ta, Mo or W, the gap in r²SCAN is typically 0 to 15% below the measured edge of absorption, by our tests."], "caution": "Some of these results are doubtful; see the notes after them.", "values": {"host_band_gap_eV": 5.84, "stable_charges": null, "transition_levels": [{"charges": "+1/-1", "above_valence_band_eV": null, "below_conduction_band_eV": null}]}, "structure": {"cell": {"a": 5.735, "b": 5.766, "c": 9.933, "beta": 125.19}, "sites": [["Sr", "4e", 0.2555, 0.0292, 0.7496], ["In", "2a", 0, 0, 0], ["Ta", "2d", 0.5, 0, 0.5], ["O", "4e", 0.1913, 0.0158, 0.2606], ["O", "4e", 0.2623, 0.7064, 0.0352], ["O", "4e", 0.3327, 0.2264, 0.0375]], "relaxed_in": "r²SCAN", "starting_structure": "a measured one from the Crystallography Open Database"}, "ground_state": {"method": "r²SCAN", "program": "our DFT code", "energy_above_hull_meV_per_atom": 0, "magnetic_order": "none"}, "notes_on_the_results": {"notes": ["VASP then ran HSE06 on three of the defect's structures and on the perfect cell, with the atoms held. Those are the states that were stable in r²SCAN or might become so, and the hybrid hasn't tested any other charge. The valence-band top is the perfect cell's highest level, moved by r²SCAN's step from its k-point to the true top, and the gap of 5.8 eV is HSE06's by our DFT code. These values leave out spin–orbit coupling, which narrows the ground state's gap by 0.03 eV.", "As the Fermi level rises through the gap, the defect's charge seems to go from +1 to −1. (+1/−1) isn't settled: at a charge of 0, the study in r²SCAN, with self-interaction taken out, traps its electron, and the hybrid binds it less than that study does, and by under 0.6 eV if at all, on a structure from that study. Whatever that state's energy, the charges +1 and −1 cross 5.16 eV above the valence-band top and 0.68 eV below the conduction-band bottom, so the donor level is at least that deep. The charge of −1 may not be stable at all, since the state at a charge of 0 may lie lower.", "Counting from the valence-band top, the study from r²SCAN's energies, in the same gap, has (+1/0) at 5.08 eV; (0/−1) unsettled at 5.39 eV. That study's energy at a charge of 0 isn't plain r²SCAN's, whose self-interaction tends to spread a carrier. The trapped electron's energy is taken from its orbital, as calculated in the same structure without that carrier.", "At a charge of +1, it has 8 O at 2.43 to 2.79 Å, where Sr had 8 O at 2.52 to 2.86 Å. At a charge of −1, it has 8 O at 2.34 to 2.86 Å, where Sr had 8 O at 2.52 to 2.86 Å.", "With self-interaction taken out, the study in r²SCAN traps an electron 0.77 eV from the conduction-band bottom, at a charge of 0. Methods can differ by half an eV or more on such a carrier, even on one structure.", "These further numbers aren't settled. A state at a charge of 0 isn't counted, since a carrier is bound less than in r²SCAN with its self-interaction taken out. If it is counted, then by HSE06's own states, at +1, 0 and −1, the metastable (+1/0) lies 0.38 eV below the conduction-band bottom."]}, "run_times": {"this_property": ["Our DFT code, r²SCAN single point (20 atoms, 36 k-points): 16 s on 4 vCPUs (Intel Xeon).", "Our DFT code, HSE06 single point with band energies (20 atoms, 24 k-points, bands at 6 k-points): 62 s on 16 vCPUs (AMD EPYC).", "Our DFT code, r²SCAN single point with band energies (20 atoms, 64 k-points, bands at 4 k-points): 21 s on 4 vCPUs (Intel Xeon).", "Our DFT code, r²SCAN DFPT Γ-point phonons, permittivity and Born charges with their ground state (20 atoms, 36 k-points, further k-points of its own for the field's response): 56 s on 16 vCPUs (AMD EPYC).", "pydefect, finite-size charge corrections, 20 runs: 2 s each on 4 vCPUs, summing to 40 s.", "Its runs, timed or not, include those on the perfect crystal, and the semilocal search for the defect's structures."]}}